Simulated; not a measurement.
{"material": "amorphous Ba₀.₉Hf₀.₁O₁.₁ on InAlAs₂", "family": "amorphous insulators on silicon, germanium and other cubic channels", "design": {"channel": "InAlAs2", "host": "Ba", "guest": "Hf", "share": 0.1, "nitrogen": 0}, "what": "one periodic stack of amorphous Ba₀.₉Hf₀.₁O₁.₁ and InAlAs₂(001), with two interfaces", "formula": "Al24Ba53Hf6In24As40O77", "method": "A stack is periodic, with two abrupt interfaces on InAlAs₂(001), and has no native oxide, interlayer, hydrogen or fixed charge. Both of the channel's faces end in Al and In. The insulator has just enough extra anions to take the electrons of the faces' cut bonds. The channel is an unstrained, ordered cell of eight atoms, and not a random alloy. The insulator was melted and quenched between the faces by the learned potential PET-MAD, with every mass set to 25 u, under restraints that keep the channel whole, its back bonds free of anions, the anions apart and the film unpolarised. Then r²SCAN relaxed it for up to about eight steps at one k-point, with the channel's inner planes held, and lined up the two sides by the potentials at their atoms. The insulator's edges are medians over 6 cells of the glass alone, which PET-MAD quenched and r²SCAN relaxed. They are from PBE0 with 1/ε∞ of exact exchange, in one snapshot of PET-MAD's zero-point and 300 K vibrations. The channel's edges are HSE06's at r²SCAN's lattice, with the valence edge raised as spin–orbit coupling raises r²SCAN's. The code is our DFT code, but for the channel's lattice and spin–orbit shift and the glass's ε∞, which are VASP's.", "check_against_measurements": {"summary": "This method failed its check, against internal photoemission from one group on 12 channels and photoemission from seven groups on silicon. Between channels, a change in the insulator's conduction edge over the channel's valence edge was 0.68 eV off (root mean square), where 0.5 was allowed and predicting no change gives 0.70. A change of insulator was 0.69 eV off for electrons, against 0.64, and 0.87 for holes, against 0.92. Without silica, both were about twice as far off as predicting no change. Against internal photoemission, the conduction edges of insulators other than silica lay 0.5 eV too low on silicon, on average, and 0.5 eV too high on germanium. Barriers for holes were 0.7 eV too high on average, and Al₂O₃'s and HfO₂'s on silicon 0.9 to 2.3 eV too high. Nine of the alloy channels weren't compared, SiGe among them. The channel's gap, which the barrier for electrons subtracts, is unchecked, as are the density, the permittivity and the bonds.", "properties": {}}, "caveats": ["The potential feels no long-range field, and it sets where the ions near the interface end up, and so the interface's dipole. Melting eight pairs again in r²SCAN moved their mean barriers by up to 0.7 eV, and the standard errors leave that out.", "A stack has a gap if r²SCAN gives it over 0.3 eV at its one k-point. The others are averaged in, and the mean is unsound if they are the majority.", "By our own rule, a cell is partly crystallised if its cations' strongest Bragg peak is over half a perfect crystal's. Glassy ones have 0.15 to 0.4 of it, and some lie between.", "The hybrid's gaps of these glasses can miss those of real films by about 2 eV either way. Silica's is 9.9 eV against a measured 8.9 (Afanas'ev and Stesmans, 2000)."], "this_stack": {"electron_barrier_ev": 1.543, "hole_barrier_ev": 1.198, "r2scan_gap_at_one_k_point_ev": 1.785}, "mean_of_all_stacks": {"electron_barrier_ev": 1.014, "hole_barrier_ev": 1.727, "percent_with_a_gap": 100.0}, "partly_crystallised": false, "strongest_bragg_peak_of_the_cations": 0.303, "mean_atom_of_the_channel_faces": {"bonds_to_insulator_anions": 1.938, "bonds_to_insulator_cations": 0.0, "bonds_along_the_face": 0.0, "share_with_under_four_bonds": 0.125}, "largest_force_left_ev_angstrom": 0.113, "quench_ps": 13.8, "structure_from_learned_potential": {"lattice_angstrom": [[11.771, 0.0, 0.0], [0.0, 11.771, 0.0], [0.0, 0.0, 39.396]], "sites_fractional": [["Al", 0.9596, 0.9579, 0.3772], ["In", 0.2554, 0.254, 0.3653], ["Al", 0.9982, 0.5128, 0.3695], ["In", 0.2099, 0.7268, 0.3712], ["Al", 0.5326, 0.9937, 0.3869], ["In", 0.7908, 0.3101, 0.378], ["Al", 0.5321, 0.5543, 0.3815], ["In", 0.747, 0.7514, 0.3626], ["As", 0.1147, 0.3801, 0.3337], ["As", 0.3998, 0.1154, 0.3402], ["As", 0.1023, 0.8777, 0.3358], ["As", 0.3863, 0.6339, 0.34], ["As", 0.6117, 0.3874, 0.3426], ["As", 0.8859, 0.1328, 0.343], ["As", 0.6066, 0.8899, 0.3357], ["As", 0.8853, 0.6235, 0.3302], ["Al", 0.9976, 0.2449, 0.2996], ["In", 0.2522, 0.0012, 0.2999], ["Al", 0.0008, 0.752, 0.2965], ["In", 0.2586, 0.5066, 0.2986], ["Al", 0.5037, 0.252, 0.3009], ["In", 0.7543, 0.0103, 0.3006], ["Al", 0.4972, 0.7548, 0.2997], ["In", 0.7431, 0.4942, 0.2979], ["As", 0.1142, 0.125, 0.2614], ["As", 0.3858, 0.375, 0.2614], ["As", 0.1142, 0.625, 0.2614], ["As", 0.3858, 0.875, 0.2614], ["As", 0.6142, 0.125, 0.2614], ["As", 0.8858, 0.375, 0.2614], ["As", 0.6142, 0.625, 0.2614], ["As", 0.8858, 0.875, 0.2614], ["Al", 0.0, 0.0, 0.2241], ["In", 0.25, 0.25, 0.2241], ["Al", 0.0, 0.5, 0.2241], ["In", 0.25, 0.75, 0.2241], ["Al", 0.5, 0.0, 0.2241], ["In", 0.75, 0.25, 0.2241], ["Al", 0.5, 0.5, 0.2241], ["In", 0.75, 0.75, 0.2241], ["As", 0.1142, 0.375, 0.1867], ["As", 0.3858, 0.125, 0.1867], ["As", 0.1142, 0.875, 0.1867], ["As", 0.3858, 0.625, 0.1867], ["As", 0.6142, 0.375, 0.1867], ["As", 0.8858, 0.125, 0.1867], ["As", 0.6142, 0.875, 0.1867], ["As", 0.8858, 0.625, 0.1867], ["Al", 0.0, 0.25, 0.1494], ["In", 0.25, 0.0, 0.1494], ["Al", 0.0, 0.75, 0.1494], ["In", 0.25, 0.5, 0.1494], ["Al", 0.5, 0.25, 0.1494], ["In", 0.75, 0.0, 0.1494], ["Al", 0.5, 0.75, 0.1494], ["In", 0.75, 0.5, 0.1494], ["As", 0.1142, 0.125, 0.112], ["As", 0.3858, 0.375, 0.112], ["As", 0.1142, 0.625, 0.112], ["As", 0.3858, 0.875, 0.112], ["As", 0.6142, 0.125, 0.112], ["As", 0.8858, 0.375, 0.112], ["As", 0.6142, 0.625, 0.112], ["As", 0.8858, 0.875, 0.112], ["Al", 0.9938, 0.0056, 0.0754], ["In", 0.2517, 0.2485, 0.0735], ["Al", 0.0013, 0.4978, 0.0736], ["In", 0.2513, 0.7478, 0.0756], ["Al", 0.5016, 0.9993, 0.0739], ["In", 0.7537, 0.2462, 0.0723], ["Al", 0.5048, 0.4947, 0.0759], ["In", 0.7515, 0.7482, 0.0734], ["As", 0.1128, 0.3712, 0.034], ["As", 0.3918, 0.1238, 0.0347], ["As", 0.1059, 0.8741, 0.042], ["As", 0.39, 0.619, 0.0405], ["As", 0.613, 0.3726, 0.0355], ["As", 0.8922, 0.1237, 0.0312], ["As", 0.6115, 0.8729, 0.0347], ["As", 0.8914, 0.6225, 0.0346], ["Al", 0.0392, 0.226, 0.9914], ["In", 0.2275, 0.0076, 0.0064], ["Al", 0.9927, 0.7709, 0.9996], ["In", 0.276, 0.4793, 0.0029], ["Al", 0.4842, 0.2709, 0.9947], ["In", 0.773, 0.9678, 0.9975], ["Al", 0.5109, 0.7215, 0.0], ["In", 0.7294, 0.5206, 0.0002], ["Ba", 0.7329, 0.6052, 0.5424], ["Ba", 0.8756, 0.4434, 0.8205], ["Ba", 0.2649, 0.0624, 0.8375], ["O", 0.0877, 0.0775, 0.8787], ["Ba", 0.4844, 0.8681, 0.547], ["O", 0.4503, 0.9167, 0.4144], ["O", 0.0639, 0.8493, 0.5005], ["O", 0.4218, 0.0462, 0.8979], ["O", 0.0573, 0.3898, 0.6984], ["O", 0.7118, 0.9927, 0.9484], ["O", 0.9839, 0.2881, 0.9558], ["Hf", 0.7883, 0.4418, 0.619], ["O", 0.1355, 0.2243, 0.5556], ["Ba", 0.0544, 0.9508, 0.9284], ["Ba", 0.0415, 0.1602, 0.7552], ["Ba", 0.1196, 0.0267, 0.6093], ["Ba", 0.0325, 0.7504, 0.7605], ["O", 0.0919, 0.6016, 0.3906], ["O", 0.636, 0.6515, 0.3933], ["O", 0.2594, 0.5678, 0.9575], ["Ba", 0.1839, 0.4589, 0.7753], ["O", 0.3724, 0.8903, 0.8206], ["Ba", 0.8963, 0.4202, 0.4618], ["O", 0.2426, 0.7508, 0.9046], ["Ba", 0.0685, 0.673, 0.8631], ["O", 0.2405, 0.3228, 0.8768], ["O", 0.908, 0.6605, 0.7154], ["O", 0.2718, 0.0245, 0.4852], ["Ba", 0.4248, 0.2046, 0.7578], ["O", 0.8081, 0.4377, 0.6754], ["O", 0.5415, 0.6666, 0.5739], ["O", 0.9494, 0.5164, 0.8879], ["O", 0.8334, 0.2597, 0.6263], ["O", 0.205, 0.6486, 0.7366], ["Ba", 0.4186, 0.7293, 0.4439], ["Ba", 0.8833, 0.9238, 0.5292], ["Ba", 0.4432, 0.4556, 0.6136], ["O", 0.0288, 0.9982, 0.4138], ["O", 0.7679, 0.9435, 0.4747], ["Ba", 0.5272, 0.2885, 0.4228], ["O", 0.3536, 0.4848, 0.8156], ["Ba", 0.926, 0.2252, 0.5634], ["Ba", 0.9451, 0.9934, 0.8384], ["O", 0.2745, 0.2564, 0.4165], ["O", 0.738, 0.2995, 0.428], ["O", 0.8901, 0.8495, 0.9791], ["O", 0.6147, 0.6384, 0.9821], ["O", 0.8828, 0.2014, 0.6982], ["Ba", 0.248, 0.2944, 0.6818], ["O", 0.4553, 0.5041, 0.4159], ["O", 0.7767, 0.4654, 0.9528], ["O", 0.2342, 0.5761, 0.5666], ["Hf", 0.3742, 0.3674, 0.85], ["Ba", 0.296, 0.2101, 0.9299], ["Ba", 0.6227, 0.255, 0.5681], ["O", 0.3061, 0.7575, 0.5027], ["O", 0.9389, 0.8361, 0.8826], ["O", 0.5327, 0.7182, 0.7362], ["O", 0.3644, 0.208, 0.6221], ["Hf", 0.5897, 0.7313, 0.6209], ["O", 0.2296, 0.2457, 0.749], ["O", 0.4987, 0.3887, 0.883], ["O", 0.6297, 0.3773, 0.6264], ["O", 0.1077, 0.8085, 0.6337], ["Ba", 0.3485, 0.1681, 0.5583], ["Hf", 0.2195, 0.8944, 0.5122], ["O", 0.9347, 0.2124, 0.494], ["O", 0.4228, 0.7561, 0.9659], ["O", 0.5646, 0.7701, 0.4907], ["Ba", 0.017, 0.7737, 0.439], ["Ba", 0.8481, 0.1032, 0.4429], ["Ba", 0.2467, 0.0097, 0.4204], ["Ba", 0.8136, 0.0563, 0.6497], ["O", 0.0214, 0.587, 0.8016], ["O", 0.5442, 0.0745, 0.5359], ["Ba", 0.6449, 0.2961, 0.6863], ["Ba", 0.0025, 0.5048, 0.9498], ["Ba", 0.5792, 0.1785, 0.8752], ["O", 0.4368, 0.9998, 0.7273], ["O", 0.6218, 0.0878, 0.6728], ["O", 0.0724, 0.9638, 0.7918], ["O", 0.7887, 0.4113, 0.5678], ["Ba", 0.0604, 0.6276, 0.5229], ["O", 0.8727, 0.6232, 0.4803], ["O", 0.8608, 0.8552, 0.3909], ["O", 0.4861, 0.8641, 0.6124], ["O", 0.2618, 0.4917, 0.6521], ["O", 0.9677, 0.4513, 0.6263], ["O", 0.7765, 0.2708, 0.8861], ["O", 0.5399, 0.2025, 0.96], ["Ba", 0.4767, 0.5463, 0.9337], ["O", 0.7275, 0.4657, 0.7768], ["O", 0.6994, 0.8174, 0.653], ["Ba", 0.0199, 0.2818, 0.8758], ["Ba", 0.7277, 0.7445, 0.4524], ["O", 0.2516, 0.9278, 0.5605], ["Ba", 0.3827, 0.5815, 0.702], ["O", 0.6052, 0.0928, 0.4098], ["Ba", 0.4914, 0.9871, 0.956], ["O", 0.6002, 0.6801, 0.896], ["Ba", 0.0769, 0.6002, 0.6741], ["O", 0.0841, 0.7252, 0.968], ["Ba", 0.1564, 0.3981, 0.5981], ["Ba", 0.7662, 0.7896, 0.9219], ["O", 0.9194, 0.4232, 0.3943], ["Ba", 0.767, 0.2334, 0.9492], ["O", 0.1428, 0.1318, 0.9784], ["Ba", 0.8909, 0.4568, 0.7366], ["O", 0.4539, 0.3659, 0.5511], ["Ba", 0.4317, 0.8188, 0.8749], ["O", 0.8918, 0.73, 0.556], ["O", 0.0006, 0.2876, 0.8051], ["O", 0.473, 0.3951, 0.7247], ["Ba", 0.9021, 0.7761, 0.616], ["O", 0.2522, 0.9159, 0.962], ["Hf", 0.2511, 0.7421, 0.9531], ["Ba", 0.5652, 0.0014, 0.4749], ["O", 0.0799, 0.2163, 0.6444], ["Ba", 0.7276, 0.4872, 0.892], ["Ba", 0.2277, 0.4717, 0.4267], ["Ba", 0.6183, 0.9143, 0.7157], ["Ba", 0.2794, 0.7371, 0.6069], ["Ba", 0.3487, 0.8373, 0.7611], ["O", 0.1203, 0.4538, 0.4786], ["O", 0.4975, 0.642, 0.6504], ["Ba", 0.7129, 0.6349, 0.6917], ["Ba", 0.5388, 0.5347, 0.7754], ["O", 0.7378, 0.6104, 0.6171], ["O", 0.2221, 0.7824, 0.4209], ["O", 0.9189, 0.0085, 0.5904], ["Hf", 0.9535, 0.3078, 0.6643], ["Ba", 0.3972, 0.5603, 0.5285], ["Ba", 0.1406, 0.2338, 0.4914], ["O", 0.3782, 0.3588, 0.9792], ["O", 0.4252, 0.228, 0.8273], ["Ba", 0.439, 0.0337, 0.6519]]}, "structure_after_r2scan": {"lattice_angstrom": [[11.771, 0.0, 0.0], [0.0, 11.771, 0.0], [0.0, 0.0, 39.396]], "sites_fractional": [["Al", 0.9615, 0.9576, 0.3762], ["In", 0.2549, 0.2512, 0.3656], ["Al", 0.9997, 0.5086, 0.3687], ["In", 0.2078, 0.7254, 0.372], ["Al", 0.5323, 0.9886, 0.3864], ["In", 0.7901, 0.3068, 0.3777], ["Al", 0.5323, 0.552, 0.3807], ["In", 0.7483, 0.7504, 0.3625], ["As", 0.116, 0.3768, 0.3329], ["As", 0.4004, 0.1149, 0.3396], ["As", 0.1034, 0.8756, 0.3352], ["As", 0.3858, 0.6363, 0.34], ["As", 0.6119, 0.3852, 0.3416], ["As", 0.8862, 0.1328, 0.3421], ["As", 0.6074, 0.8872, 0.3351], ["As", 0.8864, 0.6232, 0.3301], ["Al", 0.9974, 0.2442, 0.2993], ["In", 0.252, 0.0007, 0.3002], ["Al", 0.0008, 0.7514, 0.2965], ["In", 0.2598, 0.5073, 0.2992], ["Al", 0.5036, 0.2522, 0.301], ["In", 0.7544, 0.0101, 0.3007], ["Al", 0.4973, 0.754, 0.2996], ["In", 0.7436, 0.4942, 0.2982], ["As", 0.1142, 0.125, 0.2614], ["As", 0.3858, 0.375, 0.2614], ["As", 0.1142, 0.625, 0.2614], ["As", 0.3858, 0.875, 0.2614], ["As", 0.6142, 0.125, 0.2614], ["As", 0.8858, 0.375, 0.2614], ["As", 0.6142, 0.625, 0.2614], ["As", 0.8858, 0.875, 0.2614], ["Al", 0.0, 0.0, 0.2241], ["In", 0.25, 0.25, 0.2241], ["Al", 0.0, 0.5, 0.2241], ["In", 0.25, 0.75, 0.2241], ["Al", 0.5, 0.0, 0.2241], ["In", 0.75, 0.25, 0.2241], ["Al", 0.5, 0.5, 0.2241], ["In", 0.75, 0.75, 0.2241], ["As", 0.1142, 0.375, 0.1867], ["As", 0.3858, 0.125, 0.1867], ["As", 0.1142, 0.875, 0.1867], ["As", 0.3858, 0.625, 0.1867], ["As", 0.6142, 0.375, 0.1867], ["As", 0.8858, 0.125, 0.1867], ["As", 0.6142, 0.875, 0.1867], ["As", 0.8858, 0.625, 0.1867], ["Al", 0.0, 0.25, 0.1494], ["In", 0.25, 0.0, 0.1494], ["Al", 0.0, 0.75, 0.1494], ["In", 0.25, 0.5, 0.1494], ["Al", 0.5, 0.25, 0.1494], ["In", 0.75, 0.0, 0.1494], ["Al", 0.5, 0.75, 0.1494], ["In", 0.75, 0.5, 0.1494], ["As", 0.1142, 0.125, 0.112], ["As", 0.3858, 0.375, 0.112], ["As", 0.1142, 0.625, 0.112], ["As", 0.3858, 0.875, 0.112], ["As", 0.6142, 0.125, 0.112], ["As", 0.8858, 0.375, 0.112], ["As", 0.6142, 0.625, 0.112], ["As", 0.8858, 0.875, 0.112], ["Al", 0.9952, 0.0049, 0.0752], ["In", 0.2508, 0.2486, 0.0737], ["Al", 0.0014, 0.4971, 0.0734], ["In", 0.2524, 0.7473, 0.0758], ["Al", 0.5017, 0.9986, 0.0741], ["In", 0.7539, 0.2465, 0.0725], ["Al", 0.5047, 0.4943, 0.0759], ["In", 0.7522, 0.7471, 0.0736], ["As", 0.1126, 0.3704, 0.0341], ["As", 0.3888, 0.1223, 0.036], ["As", 0.109, 0.8741, 0.0422], ["As", 0.3888, 0.6168, 0.0408], ["As", 0.6112, 0.3712, 0.0359], ["As", 0.8934, 0.1243, 0.032], ["As", 0.6115, 0.871, 0.0357], ["As", 0.89, 0.6208, 0.0349], ["Al", 0.0386, 0.2253, 0.9917], ["In", 0.227, 0.0089, 0.0051], ["Al", 0.9946, 0.7697, 0.0008], ["In", 0.2753, 0.4783, 0.002], ["Al", 0.479, 0.2673, 0.9966], ["In", 0.7753, 0.9661, 0.999], ["Al", 0.5112, 0.7192, 0.0011], ["In", 0.7257, 0.519, 0.9998], ["Ba", 0.7406, 0.5849, 0.5439], ["Ba", 0.9024, 0.4414, 0.8237], ["Ba", 0.2304, 0.0601, 0.8286], ["O", 0.067, 0.0659, 0.8774], ["Ba", 0.4808, 0.8531, 0.5506], ["O", 0.4485, 0.9099, 0.4128], ["O", 0.0646, 0.8496, 0.5014], ["O", 0.4451, 0.0388, 0.899], ["O", 0.0534, 0.3708, 0.7011], ["O", 0.7182, 0.9928, 0.95], ["O", 0.9773, 0.2867, 0.9566], ["Hf", 0.7916, 0.4217, 0.6191], ["O", 0.1377, 0.2168, 0.5549], ["Ba", 0.0447, 0.9453, 0.9296], ["Ba", 0.0392, 0.1468, 0.7493], ["Ba", 0.1214, 0.004, 0.6102], ["Ba", 0.0349, 0.7378, 0.7629], ["O", 0.0939, 0.5968, 0.3897], ["O", 0.6383, 0.6478, 0.3917], ["O", 0.2577, 0.5679, 0.9572], ["Ba", 0.1812, 0.4435, 0.7734], ["O", 0.3561, 0.8928, 0.818], ["Ba", 0.9001, 0.4158, 0.4613], ["O", 0.2478, 0.7502, 0.905], ["Ba", 0.072, 0.6685, 0.8673], ["O", 0.2365, 0.2976, 0.8748], ["O", 0.9089, 0.6301, 0.722], ["O", 0.283, 0.0112, 0.4844], ["Ba", 0.4321, 0.1826, 0.7569], ["O", 0.8022, 0.4175, 0.6746], ["O", 0.5474, 0.6507, 0.5736], ["O", 0.9495, 0.5036, 0.891], ["O", 0.8392, 0.2409, 0.626], ["O", 0.2086, 0.6386, 0.7352], ["Ba", 0.4127, 0.7261, 0.4452], ["Ba", 0.8775, 0.9001, 0.5302], ["Ba", 0.4427, 0.426, 0.6145], ["O", 0.029, 0.0007, 0.4126], ["O", 0.7715, 0.9321, 0.4732], ["Ba", 0.5278, 0.2821, 0.4205], ["O", 0.3549, 0.4699, 0.8162], ["Ba", 0.929, 0.2053, 0.562], ["Ba", 0.9211, 0.9792, 0.8415], ["O", 0.2769, 0.2549, 0.4165], ["O", 0.738, 0.2972, 0.4274], ["O", 0.8908, 0.8477, 0.9809], ["O", 0.6176, 0.6427, 0.982], ["O", 0.8725, 0.1914, 0.6996], ["Ba", 0.2467, 0.2777, 0.6822], ["O", 0.4568, 0.5014, 0.4152], ["O", 0.7677, 0.4659, 0.9519], ["O", 0.2369, 0.5599, 0.5686], ["Hf", 0.3713, 0.3495, 0.8495], ["Ba", 0.3165, 0.1987, 0.9279], ["Ba", 0.6305, 0.2404, 0.5659], ["O", 0.2977, 0.7431, 0.5042], ["O", 0.9293, 0.8244, 0.8865], ["O", 0.5362, 0.6976, 0.7369], ["O", 0.3614, 0.2036, 0.6241], ["Hf", 0.5946, 0.7058, 0.6216], ["O", 0.2375, 0.2216, 0.7491], ["O", 0.4907, 0.3655, 0.8848], ["O", 0.6341, 0.3538, 0.6233], ["O", 0.1111, 0.796, 0.6355], ["Ba", 0.348, 0.1557, 0.5599], ["Hf", 0.2219, 0.8876, 0.5125], ["O", 0.9363, 0.2109, 0.4923], ["O", 0.4211, 0.7549, 0.9678], ["O", 0.5588, 0.7754, 0.4902], ["Ba", 0.0107, 0.7751, 0.4405], ["Ba", 0.8449, 0.0977, 0.4426], ["Ba", 0.248, 0.0055, 0.4206], ["Ba", 0.8213, 0.0376, 0.6479], ["O", 0.0416, 0.5922, 0.8077], ["O", 0.547, 0.057, 0.5382], ["Ba", 0.6445, 0.2689, 0.6831], ["Ba", 0.9925, 0.5078, 0.9524], ["Ba", 0.5865, 0.1652, 0.8693], ["O", 0.4382, 0.9785, 0.7218], ["O", 0.6265, 0.0599, 0.6694], ["O", 0.0514, 0.969, 0.7946], ["O", 0.8007, 0.3933, 0.5676], ["Ba", 0.072, 0.6202, 0.5226], ["O", 0.8781, 0.6228, 0.4789], ["O", 0.8622, 0.8552, 0.3894], ["O", 0.4824, 0.835, 0.6164], ["O", 0.262, 0.4827, 0.6531], ["O", 0.9701, 0.4348, 0.6293], ["O", 0.7807, 0.2589, 0.8875], ["O", 0.5373, 0.1948, 0.9633], ["Ba", 0.4746, 0.5437, 0.9329], ["O", 0.7298, 0.4534, 0.7906], ["O", 0.7067, 0.7907, 0.6531], ["Ba", 0.0122, 0.2712, 0.889], ["Ba", 0.7218, 0.7367, 0.4528], ["O", 0.2574, 0.9261, 0.56], ["Ba", 0.3916, 0.5582, 0.7032], ["O", 0.6071, 0.0867, 0.409], ["Ba", 0.4997, 0.9796, 0.9572], ["O", 0.5952, 0.6723, 0.8966], ["Ba", 0.0747, 0.5807, 0.6801], ["O", 0.0851, 0.7265, 0.9686], ["Ba", 0.1538, 0.3855, 0.5995], ["Ba", 0.7574, 0.776, 0.9256], ["O", 0.919, 0.419, 0.393], ["Ba", 0.7545, 0.2291, 0.951], ["O", 0.1414, 0.1324, 0.9774], ["Ba", 0.8701, 0.4147, 0.7399], ["O", 0.4574, 0.3509, 0.5511], ["Ba", 0.4267, 0.8279, 0.8725], ["O", 0.9024, 0.7077, 0.5566], ["O", 0.0014, 0.3131, 0.7861], ["O", 0.4898, 0.3729, 0.7257], ["Ba", 0.9094, 0.7491, 0.6169], ["O", 0.2532, 0.9185, 0.9608], ["Hf", 0.2524, 0.7433, 0.9534], ["Ba", 0.5633, 0.9933, 0.4765], ["O", 0.0779, 0.1931, 0.6485], ["Ba", 0.7238, 0.4757, 0.8889], ["Ba", 0.2303, 0.4698, 0.4267], ["Ba", 0.6215, 0.8914, 0.7117], ["Ba", 0.2841, 0.7028, 0.6151], ["Ba", 0.3562, 0.8169, 0.7584], ["O", 0.1231, 0.4458, 0.4782], ["O", 0.508, 0.6108, 0.6512], ["Ba", 0.719, 0.613, 0.6934], ["Ba", 0.5423, 0.5132, 0.7787], ["O", 0.7418, 0.589, 0.6153], ["O", 0.2179, 0.78, 0.4214], ["O", 0.9215, 0.988, 0.5895], ["Hf", 0.9525, 0.2924, 0.6654], ["Ba", 0.3988, 0.5477, 0.5306], ["Ba", 0.1427, 0.228, 0.4912], ["O", 0.377, 0.3561, 0.9794], ["O", 0.4267, 0.2161, 0.8251], ["Ba", 0.4363, 0.0161, 0.652]]}, "definitions": "The barrier for holes is the channel's valence edge less the insulator's, and that for electrons is the insulator's conduction edge less the channel's. By our own rule, the glass's valence edge passes over one filled level for every 20 anions, which in oxides usually puts it 0.2 to 0.7 eV under the highest, and with nitrogen can put it further. Its conduction edge passes over up to as many empty levels that are spread over fewer than ten atoms.", "run_times": ["r²SCAN and HSE06 on the channel's crystal in our DFT code (8 atoms): 322 s on 16 vCPUs (Intel Xeon).", "melt, quench and vibrations of the glass with PET-MAD, 6 runs (90 atoms): 1,474 to 1,768 s each on 4 vCPUs (AMD EPYC).", "r²SCAN relaxation of the glass in our DFT code, 6 runs (90 atoms): 145 to 684 s each on 16 vCPUs (AMD EPYC).", "levels of the glass in our DFT code, once with HSE06 and twice with dielectric-dependent PBE0, 6 runs (90 atoms): 370 to 619 s each on 16 vCPUs (AMD EPYC, Intel Xeon).", "melt and quench of the insulator on the channel with PET-MAD, 10 runs (224 atoms): 438 to 1,034 s each on 16 vCPUs (AMD EPYC, Intel Xeon).", "r²SCAN relaxation of the stack in our DFT code, 10 runs (224 atoms): 404 to 676 s each on 16 vCPUs (AMD EPYC, Intel Xeon)."]}